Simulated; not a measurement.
{"formula": "K3Sb(NO3)3F3", "space_group": "Cmc2_1", "property": "orbital make-up of the electronic states", "method": {"name": "r²SCAN, with Löwdin's projections of the states", "program": "our DFT code", "known_error": "In our tests on 61 crystals, our DFT code and VASP agreed within 0.05 eV on a centre and 1 point on a share nine times in ten, but another choice of orbitals often changes a share by 10 to 60% of itself, and typically moves a centre by 0.1 eV, or by 0.3 for an early metal's d and 0.7 for a metal's p."}, "notes": ["Our DFT code projects the states on free atoms' orbitals, made orthogonal by Löwdin's method, and our own script averages over energy, so counts and shares are approximate.", "A shell's centre is the mean energy of the middle 80% of its filled states, over all its element's atoms, and its marks are the means around their 10% and 90% points. Its count includes its share of the bonds, so a formally empty shell has one too.", "What a shell has below the lowest energy that is counted, as in the 2s bands of N, O and F, is left out, so its count can be short.", "Energies are from the valence-band top, and states are counted down to −12 eV, or −17 for K 3p and Sb 5s. A shell may have gaps between its marks, so its centre is a mean and needn't be a level. Weight in a distant band can pull a mark far out, and the centre too.", "The shares of the highest filled and the lowest empty state are means over any states that are degenerate with them. Those within 0.3 eV can differ, since a flatter band nearby can outweigh that state.", "The rest of the states lies in shells that aren't named, such as most elements' outer s, or in no orbital, as between the atoms. Most metals' empty p shells aren't projected on, so their neighbours' counts and shares take in part of that weight.", "These states are calculated without spin–orbit coupling, which would split Sb 5p.", "The remaining notes are on the crystal's structure and ground state.", "The gap in r²SCAN is typically 20 to 30% too narrow, by our tests."], "values": {"filled_shells": {"K 3p": {"electrons_per_atom": 6.0, "centre_eV": -11.37, "lower_mark_eV": -11.5, "upper_mark_eV": -11.1}, "Sb 5s": {"electrons_per_atom": 1.6, "centre_eV": -5.66, "lower_mark_eV": -9.2, "upper_mark_eV": -0.8}, "Sb 5p": {"electrons_per_atom": 1.3, "centre_eV": -3.92, "lower_mark_eV": -7.1, "upper_mark_eV": -0.8}, "N 2p": {"electrons_per_atom": 1.8, "centre_eV": -7.8, "lower_mark_eV": -8.1, "upper_mark_eV": -7.2}, "O 2p": {"electrons_per_atom": 4.5, "centre_eV": -3.15, "lower_mark_eV": -8.3, "upper_mark_eV": -0.5}, "F 2p": {"electrons_per_atom": 5.6, "centre_eV": -3.76, "lower_mark_eV": -5.7, "upper_mark_eV": -2.7}}, "shares_within_0.3_eV_of_the_valence_band_top_percent": {"O 2p": 98, "F 2p": 1, "the rest": 1}, "shares_within_0.3_eV_of_the_conduction_band_bottom_percent": {"O 2p": 54, "N 2p": 37, "Sb 5p": 2, "F 2p": 1, "the rest": 6}, "shares_of_the_highest_filled_state_percent": {"O 2p": 99, "F 2p": 1, "the rest": 1}, "shares_of_the_lowest_empty_state_percent": {"O 2p": 51, "N 2p": 36, "Sb 5p": 5, "F 2p": 1, "the rest": 7}}, "structure": {"cell": {"a": 11.363, "b": 13.875, "c": 7.232}, "sites": [["K", "4a", 0, 0.0998, 0], ["K", "8b", 0.2074, 0.323, 0.2771], ["Sb", "4a", 0, 0.3658, 0.8442], ["N", "4a", 0, 0.2008, 0.4794], ["N", "8b", 0.2375, 0.0533, 0.2589], ["O", "4a", 0, 0.2188, 0.3091], ["O", "8b", 0.0955, 0.1935, 0.5641], ["O", "8b", 0.1493, 0.0003, 0.2518], ["O", "8b", 0.18, 0.4686, 0.8707], ["O", "8b", 0.2465, 0.1258, 0.1593], ["F", "4a", 0, 0.4214, 0.0904], ["F", "8b", 0.1148, 0.2724, 0.9477]], "relaxed_in": "r²SCAN", "starting_structure": "a calculated one from the Materials Project"}, "ground_state": {"method": "r²SCAN", "program": "our DFT code", "energy_above_hull_meV_per_atom": 52, "magnetic_order": "none"}, "notes_on_the_results": {"notes": ["The highest energy at which K 3p holds most of the states is −11.23 eV, and the next band begins 0.95 eV above that."]}, "run_times": {"this_property": ["Our DFT code, r²SCAN single point with density of states (38 atoms, 36 k-points, 392-point k-mesh for the density of states): 2.2 min on 16 vCPUs (AMD EPYC)."]}}